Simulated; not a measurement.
{"formula": "Ag3TiSe4", "space_group": "P-43m", "property": "lattice thermal conductivity", "of": {"temperature_K": 300}, "method": {"name": "harmonic phonons by finite displacements in r²SCAN+rVV10", "program": "Our DFT code for the forces and phonopy 4.13 for the interpolation, with our own scripts for the force constants and sums", "known_error": "In our tests of r²SCAN, 11 of 136 crystals with a measured structure had an imaginary mode, and in 7 crystals whose lowest mode was at 20i to 73i cm⁻¹, VASP's lay within 9 cm⁻¹ of it."}, "notes": ["The electrons are smeared by 0.15 eV, which weakens any anomaly that comes from the Fermi surface.", "In a metal an imaginary mode can depend on the functional: in our test on a compound without moments, one of about 70i cm⁻¹ in r²SCAN was a real 75 in PBEsol.", "The k-points can move a metal's low modes far: in our tests a denser mesh raised one by half in one metal, and made a large imaginary one real in another."], "values": {"conductivity_W_per_m_K": null}, "structure": {"cell": {"a": 6.148}, "sites": [["Ag", "3c", 0, 0.5, 0.5], ["Ti", "1b", 0.5, 0.5, 0.5], ["Se", "4e", 0.2712, 0.2712, 0.2712]], "relaxed_in": "r²SCAN+rVV10", "starting_structure": "a calculated one, made by putting other elements into a structure from the Materials Project or the Crystallography Open Database and relaxing it with the learned potential PET-OMat"}, "ground_state": {"method": "r²SCAN+rVV10", "program": "our DFT code", "energy_above_hull_meV_per_atom": 106, "magnetic_order": "none"}, "notes_on_the_results": {"notes": ["No conductivity was calculated, since the Boltzmann equation needs every phonon to be real.", "There are imaginary modes at 2 of the 4 wavevectors that were calculated. The lowest calculated mode is 14i cm⁻¹ at X. It has 71% of its kinetic energy on Ag and 29% on Se. Ag moves furthest. So the crystal, as calculated, would probably distort at 0 K, unless zero-point motion prevents it. Heat can make such a structure stable, which harmonic phonons can't show."]}, "run_times": {"this_property": ["Our DFT code, r²SCAN+rVV10 single point, 2 runs (8 atoms): 32 s (432 k-points) and 47 s (1,024 k-points) on 4 vCPUs (AMD EPYC).", "Our DFT code, r²SCAN+rVV10 single point, 26 runs: from 31 s (8 atoms, 432 k-points) to 3.9 min (16 atoms, 512 k-points) on 16 vCPUs (AMD EPYC), summing to 53 min.", "phonopy, phonon spectrum and thermal properties from given force constants (8 atoms): 2 s on 4 vCPUs (AMD EPYC).", "phonopy, phonon density of states from given force constants (8 atoms): 1 s on 4 vCPUs (AMD EPYC).", "Together these used 14 vCPU-hours."]}}